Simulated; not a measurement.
{"material": "amorphous Hf₂Nb₂O₉ on 4H-SiC", "family": "amorphous insulators on GaN and silicon carbide", "design": {"channel": "4H-SiC", "host": "Hf", "guest": "Nb", "share": 0.5, "nitrogen": 0}, "what": "one periodic stack of amorphous Hf₂Nb₂O₉ and 4H-SiC(0001), with two interfaces", "formula": "Hf14Nb14C120H24O75Si120", "method": "Quenched from the melt with the learned potential PET-MAD, and partly relaxed in r²SCAN with the channel's inner planes held. The barriers use this stack's line-up, HSE06 edges for the channel, and dielectric-dependent PBE0 edges for the vibrating glass. The channel is two mirrored halves, whose backs are capped with hydrogen and face each other across a gap.", "check_against_measurements": {"summary": "Barriers for holes were compared with 18 photoemission values from three groups, mostly of simple oxides on GaN. A change of insulator within one group's values was 0.63 eV off, against 1.03 eV for predicting no change, but among the metal oxides alone it was hardly better than predicting no change. Barriers for electrons failed the same check (1.6 eV off, no better than no change), and oxynitrides, the interface's own dipole and the other properties are unchecked.", "properties": {"barrier for holes": {"bar": "missed, with an error in a change of 0.63 eV, where 0.5 was allowed and predicting no change gives 1.03", "least_change_taken_as_resolved": "0.65 eV"}}, "failed": {"barrier for electrons": "an error in a change of 1.63 eV, against a bar of 0.50 and 1.60 for predicting no change"}}, "known_limit": "Against 12 measured cases on GaN and SiC, ten of this method's conduction edges were within about 0.8 eV, as often high as low. MgO's was about 3 eV too low, and that of an oxide of Al and Ti 1.5 eV too high. So a change in the barrier for electrons between insulators was no better than predicting none.", "caveats": ["By our own rule, a cell is partly crystallised if its cations' strongest Bragg peak is over half a perfect crystal's. Glassy ones have 0.15 to 0.4 of it, and some lie between.", "The hybrid's gaps of these glasses can miss those of real films by about 2 eV either way. Silica's is 9.9 eV against a measured 8.9 (Afanas'ev and Stesmans, 2000), and MgO's barriers on GaN are 2.3 eV for holes and 0.1 for electrons, against a measured 1.2 and 2.8 (Supardan and colleagues, 2019)."], "against_photoemission": "This very pair wasn't compared. In the check's Al₂Hf₂O₇ on 4H-SiC, the insulator's conduction edge over the channel's valence edge is 0.24 eV below one group's measured value, and the barrier for holes is 1.01 eV above one group's measured value. In the check's HfO₂ on 4H-SiC, the insulator's conduction edge over the channel's valence edge is 0.23 eV above one group's measured value, and the barrier for holes is 0.57 eV above one group's measured value. This design may miss by another amount.", "quench_ps": 13.8, "partly_crystallised": false, "strongest_bragg_peak_of_the_cations": 0.235, "barriers_ev": {"electrons": 0.428, "holes": 1.914}, "r2scan_gap_at_one_k_point_ev": 1.78, "largest_force_left_ev_angstrom": 0.073, "structure_from_learned_potential": {"lattice_angstrom": [[9.228, 5.328, 0.0], [-9.228, 5.328, 0.0], [0.0, 0.0, 48.383]], "sites_fractional": [["Si", 0.9973, 0.5024, 0.5677], ["Si", 0.1701, 0.8387, 0.5668], ["Si", 0.003, 0.0049, 0.5666], ["Si", 0.1654, 0.3363, 0.5661], ["Si", 0.3345, 0.6701, 0.5671], ["Si", 0.3337, 0.1704, 0.5665], ["Si", 0.4991, 0.5041, 0.568], ["Si", 0.666, 0.8353, 0.5669], ["Si", 0.5011, 0.0036, 0.5658], ["Si", 0.6684, 0.3393, 0.5672], ["Si", 0.8331, 0.6735, 0.5668], ["Si", 0.8353, 0.172, 0.5658], ["C", 0.1669, 0.6692, 0.5548], ["C", 0.3349, 0.0035, 0.5532], ["C", 0.1668, 0.1698, 0.5532], ["C", 0.3332, 0.5032, 0.554], ["C", 0.5007, 0.8357, 0.5535], ["C", 0.5009, 0.3379, 0.5545], ["C", 0.6657, 0.6696, 0.5538], ["C", 0.834, 0.0022, 0.5541], ["C", 0.6676, 0.171, 0.5536], ["C", 0.8337, 0.5062, 0.5539], ["C", 0.0024, 0.8376, 0.5541], ["C", 0.9997, 0.3378, 0.5531], ["Si", 0.1665, 0.6668, 0.515], ["Si", 0.3335, 0.0005, 0.5143], ["Si", 0.1665, 0.167, 0.5144], ["Si", 0.3334, 0.5007, 0.5147], ["Si", 0.5001, 0.8334, 0.5144], ["Si", 0.5003, 0.3344, 0.515], ["Si", 0.6662, 0.6668, 0.5147], ["Si", 0.8334, 0.0002, 0.5146], ["Si", 0.6668, 0.1676, 0.5145], ["Si", 0.8333, 0.5012, 0.5148], ["Si", 0.0006, 0.834, 0.5146], ["Si", 0.9998, 0.3343, 0.5144], ["C", 0.1667, 0.5, 0.5015], ["C", 0.3333, 0.8333, 0.5015], ["C", 0.1667, 1.0, 0.5015], ["C", 0.3333, 0.3333, 0.5015], ["C", 0.5, 0.6667, 0.5015], ["C", 0.5, 0.1667, 0.5015], ["C", 0.6667, 0.5, 0.5015], ["C", 0.8333, 0.8333, 0.5015], ["C", 0.6667, 1.0, 0.5015], ["C", 0.8333, 0.3333, 0.5015], ["C", 0.0, 0.6667, 0.5015], ["C", 0.0, 0.1667, 0.5015], ["Si", 0.1667, 0.5, 0.4623], ["Si", 0.3333, 0.8333, 0.4623], ["Si", 0.1667, 1.0, 0.4623], ["Si", 0.3333, 0.3333, 0.4623], ["Si", 0.5, 0.6667, 0.4623], ["Si", 0.5, 0.1667, 0.4623], ["Si", 0.6667, 0.5, 0.4623], ["Si", 0.8333, 0.8333, 0.4623], ["Si", 0.6667, 1.0, 0.4623], ["Si", 0.8333, 0.3333, 0.4623], ["Si", 0.0, 0.6667, 0.4623], ["Si", 0.0, 0.1667, 0.4623], ["C", 0.1667, 0.6667, 0.4493], ["C", 0.3333, 0.0, 0.4493], ["C", 0.1667, 0.1667, 0.4493], ["C", 0.3333, 0.5, 0.4493], ["C", 0.5, 0.8333, 0.4493], ["C", 0.5, 0.3333, 0.4493], ["C", 0.6667, 0.6667, 0.4493], ["C", 0.8333, 0.0, 0.4493], ["C", 0.6667, 0.1667, 0.4493], ["C", 0.8333, 0.5, 0.4493], ["C", 0.0, 0.8333, 0.4493], ["C", 0.0, 0.3333, 0.4493], ["Si", 0.1667, 0.6667, 0.4103], ["Si", 0.3333, 0.0, 0.4103], ["Si", 0.1667, 0.1667, 0.4103], ["Si", 0.3333, 0.5, 0.4103], ["Si", 0.5, 0.8333, 0.4103], ["Si", 0.5, 0.3333, 0.4103], ["Si", 0.6667, 0.6667, 0.4103], ["Si", 0.8333, 0.0, 0.4103], ["Si", 0.6667, 0.1667, 0.4103], ["Si", 0.8333, 0.5, 0.4103], ["Si", 0.0, 0.8333, 0.4103], ["Si", 0.0, 0.3333, 0.4103], ["C", 1.0, 0.5, 0.3974], ["C", 0.1667, 0.8333, 0.3974], ["C", 0.0, 0.0, 0.3974], ["C", 0.1667, 0.3333, 0.3974], ["C", 0.3333, 0.6667, 0.3974], ["C", 0.3333, 0.1667, 0.3974], ["C", 0.5, 0.5, 0.3974], ["C", 0.6667, 0.8333, 0.3974], ["C", 0.5, 1.0, 0.3974], ["C", 0.6667, 0.3333, 0.3974], ["C", 0.8333, 0.6667, 0.3974], ["C", 0.8333, 0.1667, 0.3974], ["Si", 1.0, 0.5, 0.3582], ["Si", 0.1667, 0.8333, 0.3582], ["Si", 0.0, 0.0, 0.3582], ["Si", 0.1667, 0.3333, 0.3582], ["Si", 0.3333, 0.6667, 0.3582], ["Si", 0.3333, 0.1667, 0.3582], ["Si", 0.5, 0.5, 0.3582], ["Si", 0.6667, 0.8333, 0.3582], ["Si", 0.5, 1.0, 0.3582], ["Si", 0.6667, 0.3333, 0.3582], ["Si", 0.8333, 0.6667, 0.3582], ["Si", 0.8333, 0.1667, 0.3582], ["C", 0.1667, 0.6667, 0.3452], ["C", 0.3333, 0.0, 0.3452], ["C", 0.1667, 0.1667, 0.3452], ["C", 0.3333, 0.5, 0.3452], ["C", 0.5, 0.8333, 0.3452], ["C", 0.5, 0.3333, 0.3452], ["C", 0.6667, 0.6667, 0.3452], ["C", 0.8333, 0.0, 0.3452], ["C", 0.6667, 0.1667, 0.3452], ["C", 0.8333, 0.5, 0.3452], ["C", 0.0, 0.8333, 0.3452], ["C", 0.0, 0.3333, 0.3452], ["H", 0.1667, 0.6667, 0.3231], ["H", 0.3333, 0.0, 0.3231], ["H", 0.1667, 0.1667, 0.3231], ["H", 0.3333, 0.5, 0.3231], ["H", 0.5, 0.8333, 0.3231], ["H", 0.5, 0.3333, 0.3231], ["H", 0.6667, 0.6667, 0.3231], ["H", 0.8333, 0.0, 0.3231], ["H", 0.6667, 0.1667, 0.3231], ["H", 0.8333, 0.5, 0.3231], ["H", 0.0, 0.8333, 0.3231], ["H", 0.0, 0.3333, 0.3231], ["Si", 0.0006, 0.5016, 0.0006], ["Si", 0.1657, 0.8356, 0.9997], ["Si", 0.997, 0.9965, 0.9984], ["Si", 0.1714, 0.337, 0.9992], ["Si", 0.3325, 0.6711, 1.0], ["Si", 0.3319, 0.1659, 0.0004], ["Si", 0.5003, 0.504, 0.0014], ["Si", 0.6637, 0.8323, 0.0012], ["Si", 0.5026, 0.0001, 0.9988], ["Si", 0.6679, 0.3363, 0.9999], ["Si", 0.8307, 0.665, 0.9992], ["Si", 0.8324, 0.1694, 0.9995], ["C", 0.1666, 0.6702, 0.0132], ["C", 0.3344, 0.001, 0.0119], ["C", 0.1642, 0.165, 0.0119], ["C", 0.3333, 0.504, 0.0131], ["C", 0.4993, 0.8345, 0.0136], ["C", 0.4979, 0.3333, 0.0128], ["C", 0.6678, 0.6675, 0.0136], ["C", 0.8335, 0.0012, 0.012], ["C", 0.6658, 0.1681, 0.0126], ["C", 0.8335, 0.5018, 0.0131], ["C", 0.9978, 0.8324, 0.0123], ["C", 0.0023, 0.3341, 0.0122], ["Si", 0.1667, 0.6676, 0.0521], ["Si", 0.3337, 0.0002, 0.0517], ["Si", 0.1659, 0.1661, 0.0517], ["Si", 0.3331, 0.5009, 0.0521], ["Si", 0.4997, 0.8336, 0.0522], ["Si", 0.4995, 0.3329, 0.052], ["Si", 0.6671, 0.6667, 0.0523], ["Si", 0.8338, 0.0005, 0.0516], ["Si", 0.6664, 0.1667, 0.0517], ["Si", 0.8334, 0.5006, 0.052], ["Si", 0.9994, 0.8329, 0.0517], ["Si", 0.0005, 0.3333, 0.0517], ["C", 0.1667, 0.5, 0.0649], ["C", 0.3333, 0.8333, 0.0649], ["C", 0.1667, 1.0, 0.0649], ["C", 0.3333, 0.3333, 0.0649], ["C", 0.5, 0.6667, 0.0649], ["C", 0.5, 0.1667, 0.0649], ["C", 0.6667, 0.5, 0.0649], ["C", 0.8333, 0.8333, 0.0649], ["C", 0.6667, 1.0, 0.0649], ["C", 0.8333, 0.3333, 0.0649], ["C", 0.0, 0.6667, 0.0649], ["C", 0.0, 0.1667, 0.0649], ["Si", 0.1667, 0.5, 0.1041], ["Si", 0.3333, 0.8333, 0.1041], ["Si", 0.1667, 1.0, 0.1041], ["Si", 0.3333, 0.3333, 0.1041], ["Si", 0.5, 0.6667, 0.1041], ["Si", 0.5, 0.1667, 0.1041], ["Si", 0.6667, 0.5, 0.1041], ["Si", 0.8333, 0.8333, 0.1041], ["Si", 0.6667, 1.0, 0.1041], ["Si", 0.8333, 0.3333, 0.1041], ["Si", 0.0, 0.6667, 0.1041], ["Si", 0.0, 0.1667, 0.1041], ["C", 0.1667, 0.6667, 0.1171], ["C", 0.3333, 0.0, 0.1171], ["C", 0.1667, 0.1667, 0.1171], ["C", 0.3333, 0.5, 0.1171], ["C", 0.5, 0.8333, 0.1171], ["C", 0.5, 0.3333, 0.1171], ["C", 0.6667, 0.6667, 0.1171], ["C", 0.8333, 0.0, 0.1171], ["C", 0.6667, 0.1667, 0.1171], ["C", 0.8333, 0.5, 0.1171], ["C", 0.0, 0.8333, 0.1171], ["C", 0.0, 0.3333, 0.1171], ["Si", 0.1667, 0.6667, 0.1561], ["Si", 0.3333, 0.0, 0.1561], ["Si", 0.1667, 0.1667, 0.1561], ["Si", 0.3333, 0.5, 0.1561], ["Si", 0.5, 0.8333, 0.1561], ["Si", 0.5, 0.3333, 0.1561], ["Si", 0.6667, 0.6667, 0.1561], ["Si", 0.8333, 0.0, 0.1561], ["Si", 0.6667, 0.1667, 0.1561], ["Si", 0.8333, 0.5, 0.1561], ["Si", 0.0, 0.8333, 0.1561], ["Si", 0.0, 0.3333, 0.1561], ["C", 1.0, 0.5, 0.169], ["C", 0.1667, 0.8333, 0.169], ["C", 0.0, 0.0, 0.169], ["C", 0.1667, 0.3333, 0.169], ["C", 0.3333, 0.6667, 0.169], ["C", 0.3333, 0.1667, 0.169], ["C", 0.5, 0.5, 0.169], ["C", 0.6667, 0.8333, 0.169], ["C", 0.5, 1.0, 0.169], ["C", 0.6667, 0.3333, 0.169], ["C", 0.8333, 0.6667, 0.169], ["C", 0.8333, 0.1667, 0.169], ["Si", 1.0, 0.5, 0.2082], ["Si", 0.1667, 0.8333, 0.2082], ["Si", 0.0, 0.0, 0.2082], ["Si", 0.1667, 0.3333, 0.2082], ["Si", 0.3333, 0.6667, 0.2082], ["Si", 0.3333, 0.1667, 0.2082], ["Si", 0.5, 0.5, 0.2082], ["Si", 0.6667, 0.8333, 0.2082], ["Si", 0.5, 1.0, 0.2082], ["Si", 0.6667, 0.3333, 0.2082], ["Si", 0.8333, 0.6667, 0.2082], ["Si", 0.8333, 0.1667, 0.2082], ["C", 0.1667, 0.6667, 0.2212], ["C", 0.3333, 0.0, 0.2212], ["C", 0.1667, 0.1667, 0.2212], ["C", 0.3333, 0.5, 0.2212], ["C", 0.5, 0.8333, 0.2212], ["C", 0.5, 0.3333, 0.2212], ["C", 0.6667, 0.6667, 0.2212], ["C", 0.8333, 0.0, 0.2212], ["C", 0.6667, 0.1667, 0.2212], ["C", 0.8333, 0.5, 0.2212], ["C", 0.0, 0.8333, 0.2212], ["C", 0.0, 0.3333, 0.2212], ["H", 0.1667, 0.6667, 0.2433], ["H", 0.3333, 0.0, 0.2433], ["H", 0.1667, 0.1667, 0.2433], ["H", 0.3333, 0.5, 0.2433], ["H", 0.5, 0.8333, 0.2433], ["H", 0.5, 0.3333, 0.2433], ["H", 0.6667, 0.6667, 0.2433], ["H", 0.8333, 0.0, 0.2433], ["H", 0.6667, 0.1667, 0.2433], ["H", 0.8333, 0.5, 0.2433], ["H", 0.0, 0.8333, 0.2433], ["H", 0.0, 0.3333, 0.2433], ["O", 0.0638, 0.7531, 0.7559], ["O", 0.1643, 0.8428, 0.965], ["Nb", 0.8172, 0.1877, 0.9264], ["O", 0.5096, 0.9551, 0.9048], ["Hf", 0.1925, 0.0408, 0.6293], ["Hf", 0.7453, 0.4735, 0.9325], ["O", 0.8263, 0.1774, 0.9661], ["Hf", 0.1521, 0.0062, 0.9322], ["O", 0.7071, 0.0448, 0.773], ["O", 0.3259, 0.061, 0.902], ["O", 0.4391, 0.4421, 0.8733], ["Nb", 0.1483, 0.5086, 0.6773], ["O", 0.3051, 0.7207, 0.9159], ["O", 0.8326, 0.7184, 0.711], ["O", 0.2403, 0.2244, 0.9151], ["O", 0.837, 0.1737, 0.6001], ["O", 0.0006, 0.1095, 0.856], ["O", 0.9986, 0.277, 0.9191], ["O", 0.9996, 0.8657, 0.6468], ["O", 0.6821, 0.3496, 0.6007], ["Nb", 0.3129, 0.8305, 0.6295], ["O", 0.4989, 0.5013, 0.9675], ["O", 0.1723, 0.9713, 0.7985], ["O", 0.3273, 0.5456, 0.6573], ["O", 0.2641, 0.1539, 0.8504], ["O", 0.1712, 0.4202, 0.7045], ["O", 0.3447, 0.6824, 0.6015], ["O", 0.2151, 0.7205, 0.8085], ["O", 0.7181, 0.8039, 0.8681], ["Hf", 0.5016, 0.837, 0.9383], ["O", 0.665, 0.836, 0.6016], ["O", 0.7819, 0.1369, 0.8823], ["Hf", 0.0211, 0.2165, 0.6296], ["O", 0.9322, 0.0322, 0.8058], ["O", 0.8183, 0.6637, 0.9646], ["O", 0.9813, 0.4951, 0.6012], ["O", 0.3463, 0.8562, 0.7489], ["O", 0.0693, 0.6081, 0.6996], ["Nb", 0.8388, 0.8287, 0.6291], ["O", 0.0068, 0.0056, 0.6014], ["O", 0.378, 0.9324, 0.8524], ["O", 0.1843, 0.8522, 0.6012], ["O", 0.3301, 0.9916, 0.6472], ["O", 0.5617, 0.6992, 0.9199], ["O", 0.3215, 0.1646, 0.9645], ["O", 0.5044, 0.9981, 0.5998], ["O", 0.1479, 0.9124, 0.7039], ["O", 0.8196, 0.5202, 0.6508], ["O", 0.5058, 0.9869, 0.9653], ["O", 0.6386, 0.9459, 0.8296], ["Hf", 0.8554, 0.9962, 0.8821], ["O", 0.737, 0.3041, 0.9115], ["O", 0.2062, 0.3434, 0.9659], ["Nb", 0.7123, 0.7892, 0.6986], ["O", 0.5867, 0.7838, 0.7272], ["O", 0.4957, 0.5206, 0.6015], ["Nb", 0.3639, 0.3405, 0.9446], ["O", 0.8255, 0.9694, 0.6954], ["Nb", 0.0298, 0.7454, 0.7167], ["Hf", 0.5257, 0.8643, 0.76], ["O", 0.8503, 0.5045, 0.8645], ["Hf", 0.7893, 0.8066, 0.9372], ["O", 0.6536, 0.8199, 0.9676], ["Hf", 0.1351, 0.6677, 0.9408], ["Nb", 0.4171, 0.8114, 0.8225], ["O", 0.158, 0.18, 0.6485], ["Hf", 0.5289, 0.6542, 0.8793], ["O", 0.3279, 0.6846, 0.966], ["O", 0.1859, 0.691, 0.6506], ["Hf", 0.7499, 0.287, 0.8644], ["O", 0.9676, 0.9503, 0.9121], ["O", 0.6715, 0.7237, 0.6551], ["O", 0.0074, 0.5103, 0.9674], ["O", 0.4959, 0.8454, 0.6443], ["O", 0.1466, 0.7022, 0.872], ["O", 0.437, 0.9582, 0.7959], ["O", 0.8318, 0.6995, 0.6007], ["Nb", 0.9731, 0.6816, 0.8812], ["O", 0.7882, 0.6592, 0.9104], ["Nb", 0.7853, 0.0792, 0.8085], ["Nb", 0.3274, 0.886, 0.8884], ["O", 0.7088, 0.2036, 0.6465], ["Hf", 0.0733, 0.0082, 0.8315], ["Nb", 0.387, 0.2471, 0.8787], ["O", 0.4111, 0.7031, 0.8559], ["Nb", 0.8259, 0.3944, 0.6297], ["O", 0.1527, 0.3297, 0.5994], ["O", 0.0008, 0.3679, 0.6512], ["O", 0.6755, 0.3524, 0.9667], ["O", 0.9931, 0.8381, 0.8576], ["O", 0.5247, 0.3813, 0.9212], ["O", 0.7482, 0.9744, 0.9242], ["Hf", 0.6649, 0.0283, 0.6271], ["O", 0.8106, 0.2486, 0.8271], ["O", 0.9928, 0.9771, 0.964], ["O", 0.9573, 0.5604, 0.9174], ["O", 0.4762, 0.7349, 0.7923], ["Hf", 0.4757, 0.6448, 0.6298], ["O", 0.5502, 0.2492, 0.8649], ["Nb", 0.2274, 0.8506, 0.781], ["O", 0.8405, 0.0117, 0.6398], ["O", 0.323, 0.163, 0.5997], ["O", 0.127, 0.8253, 0.9137]]}, "structure_after_r2scan": {"lattice_angstrom": [[9.228, 5.328, 0.0], [-9.228, 5.328, 0.0], [0.0, 0.0, 48.383]], "sites_fractional": [["Si", 0.9965, 0.4996, 0.5674], ["Si", 0.1694, 0.836, 0.5667], ["Si", 0.0023, 0.0027, 0.5663], ["Si", 0.1645, 0.3338, 0.566], ["Si", 0.3338, 0.6674, 0.5669], ["Si", 0.3332, 0.1681, 0.5663], ["Si", 0.4985, 0.5016, 0.5676], ["Si", 0.6652, 0.8325, 0.5667], ["Si", 0.5002, 0.0011, 0.5659], ["Si", 0.6678, 0.337, 0.567], ["Si", 0.8324, 0.671, 0.5665], ["Si", 0.8339, 0.169, 0.5656], ["C", 0.1662, 0.6669, 0.5547], ["C", 0.3342, 0.0014, 0.5532], ["C", 0.1665, 0.168, 0.5531], ["C", 0.3324, 0.501, 0.5539], ["C", 0.5, 0.8336, 0.5535], ["C", 0.5003, 0.3357, 0.5544], ["C", 0.6652, 0.6673, 0.5536], ["C", 0.8332, 1.0, 0.5541], ["C", 0.6668, 0.1689, 0.5536], ["C", 0.8332, 0.5042, 0.5538], ["C", 0.002, 0.8357, 0.554], ["C", 0.9988, 0.3352, 0.5531], ["Si", 0.1665, 0.6664, 0.5149], ["Si", 0.3335, 0.0001, 0.5144], ["Si", 0.1664, 0.1666, 0.5144], ["Si", 0.3332, 0.5002, 0.5147], ["Si", 0.5, 0.833, 0.5145], ["Si", 0.5002, 0.334, 0.5149], ["Si", 0.666, 0.6664, 0.5146], ["Si", 0.8333, 0.9997, 0.5146], ["Si", 0.6666, 0.1672, 0.5145], ["Si", 0.8332, 0.5008, 0.5147], ["Si", 0.0006, 0.8337, 0.5146], ["Si", 0.9996, 0.3338, 0.5144], ["C", 0.1667, 0.5, 0.5015], ["C", 0.3333, 0.8333, 0.5015], ["C", 0.1667, 1.0, 0.5015], ["C", 0.3333, 0.3333, 0.5015], ["C", 0.5, 0.6667, 0.5015], ["C", 0.5, 0.1667, 0.5015], ["C", 0.6667, 0.5, 0.5015], ["C", 0.8333, 0.8333, 0.5015], ["C", 0.6667, 1.0, 0.5015], ["C", 0.8333, 0.3333, 0.5015], ["C", 0.0, 0.6667, 0.5015], ["C", 0.0, 0.1667, 0.5015], ["Si", 0.1667, 0.5, 0.4623], ["Si", 0.3333, 0.8333, 0.4623], ["Si", 0.1667, 1.0, 0.4623], ["Si", 0.3333, 0.3333, 0.4623], ["Si", 0.5, 0.6667, 0.4623], ["Si", 0.5, 0.1667, 0.4623], ["Si", 0.6667, 0.5, 0.4623], ["Si", 0.8333, 0.8333, 0.4623], ["Si", 0.6667, 1.0, 0.4623], ["Si", 0.8333, 0.3333, 0.4623], ["Si", 0.0, 0.6667, 0.4623], ["Si", 0.0, 0.1667, 0.4623], ["C", 0.1667, 0.6667, 0.4493], ["C", 0.3333, 0.0, 0.4493], ["C", 0.1667, 0.1667, 0.4493], ["C", 0.3333, 0.5, 0.4493], ["C", 0.5, 0.8333, 0.4493], ["C", 0.5, 0.3333, 0.4493], ["C", 0.6667, 0.6667, 0.4493], ["C", 0.8333, 0.0, 0.4493], ["C", 0.6667, 0.1667, 0.4493], ["C", 0.8333, 0.5, 0.4493], ["C", 0.0, 0.8333, 0.4493], ["C", 0.0, 0.3333, 0.4493], ["Si", 0.1667, 0.6667, 0.4103], ["Si", 0.3333, 0.0, 0.4103], ["Si", 0.1667, 0.1667, 0.4103], ["Si", 0.3333, 0.5, 0.4103], ["Si", 0.5, 0.8333, 0.4103], ["Si", 0.5, 0.3333, 0.4103], ["Si", 0.6667, 0.6667, 0.4103], ["Si", 0.8333, 0.0, 0.4103], ["Si", 0.6667, 0.1667, 0.4103], ["Si", 0.8333, 0.5, 0.4103], ["Si", 0.0, 0.8333, 0.4103], ["Si", 0.0, 0.3333, 0.4103], ["C", 1.0, 0.5, 0.3974], ["C", 0.1667, 0.8333, 0.3974], ["C", 0.0, 0.0, 0.3974], ["C", 0.1667, 0.3333, 0.3974], ["C", 0.3333, 0.6667, 0.3974], ["C", 0.3333, 0.1667, 0.3974], ["C", 0.5, 0.5, 0.3974], ["C", 0.6667, 0.8333, 0.3974], ["C", 0.5, 1.0, 0.3974], ["C", 0.6667, 0.3333, 0.3974], ["C", 0.8333, 0.6667, 0.3974], ["C", 0.8333, 0.1667, 0.3974], ["Si", 1.0, 0.5, 0.3582], ["Si", 0.1667, 0.8333, 0.3582], ["Si", 0.0, 0.0, 0.3582], ["Si", 0.1667, 0.3333, 0.3582], ["Si", 0.3333, 0.6667, 0.3582], ["Si", 0.3333, 0.1667, 0.3582], ["Si", 0.5, 0.5, 0.3582], ["Si", 0.6667, 0.8333, 0.3582], ["Si", 0.5, 1.0, 0.3582], ["Si", 0.6667, 0.3333, 0.3582], ["Si", 0.8333, 0.6667, 0.3582], ["Si", 0.8333, 0.1667, 0.3582], ["C", 0.1667, 0.6667, 0.3452], ["C", 0.3333, 0.0, 0.3452], ["C", 0.1667, 0.1667, 0.3452], ["C", 0.3333, 0.5, 0.3452], ["C", 0.5, 0.8333, 0.3452], ["C", 0.5, 0.3333, 0.3452], ["C", 0.6667, 0.6667, 0.3452], ["C", 0.8333, 0.0, 0.3452], ["C", 0.6667, 0.1667, 0.3452], ["C", 0.8333, 0.5, 0.3452], ["C", 0.0, 0.8333, 0.3452], ["C", 0.0, 0.3333, 0.3452], ["H", 0.1667, 0.6667, 0.3231], ["H", 0.3333, 0.0, 0.3231], ["H", 0.1667, 0.1667, 0.3231], ["H", 0.3333, 0.5, 0.3231], ["H", 0.5, 0.8333, 0.3231], ["H", 0.5, 0.3333, 0.3231], ["H", 0.6667, 0.6667, 0.3231], ["H", 0.8333, 0.0, 0.3231], ["H", 0.6667, 0.1667, 0.3231], ["H", 0.8333, 0.5, 0.3231], ["H", 0.0, 0.8333, 0.3231], ["H", 0.0, 0.3333, 0.3231], ["Si", 0.0, 0.4984, 0.0006], ["Si", 0.1657, 0.8331, 0.9998], ["Si", 0.9982, 0.9945, 0.9983], ["Si", 0.1709, 0.3337, 0.9992], ["Si", 0.3316, 0.6675, 0.0004], ["Si", 0.3323, 0.1634, 0.0007], ["Si", 0.5001, 0.4994, 0.001], ["Si", 0.6637, 0.8282, 0.0011], ["Si", 0.5036, 0.997, 0.9989], ["Si", 0.6678, 0.3327, 1.0], ["Si", 0.8306, 0.6623, 0.9989], ["Si", 0.8331, 0.1671, 0.9993], ["C", 0.1658, 0.6673, 0.0132], ["C", 0.3349, 0.9984, 0.0119], ["C", 0.1647, 0.1632, 0.0121], ["C", 0.3336, 0.501, 0.0129], ["C", 0.4995, 0.8313, 0.0136], ["C", 0.4987, 0.3306, 0.0129], ["C", 0.6674, 0.6639, 0.0133], ["C", 0.8333, 0.9986, 0.0116], ["C", 0.6667, 0.1655, 0.0126], ["C", 0.8333, 0.4992, 0.0129], ["C", 0.9979, 0.8299, 0.0122], ["C", 0.0023, 0.3317, 0.0121], ["Si", 0.1664, 0.6671, 0.0521], ["Si", 0.3338, 0.9997, 0.0517], ["Si", 0.1658, 0.1658, 0.0516], ["Si", 0.3332, 0.5004, 0.052], ["Si", 0.4998, 0.833, 0.0522], ["Si", 0.4997, 0.3325, 0.052], ["Si", 0.6669, 0.6659, 0.0522], ["Si", 0.8336, 0.0, 0.0514], ["Si", 0.6666, 0.1663, 0.0517], ["Si", 0.8334, 0.5003, 0.0519], ["Si", 0.9992, 0.8322, 0.0516], ["Si", 0.0006, 0.3328, 0.0516], ["C", 0.1667, 0.5, 0.0649], ["C", 0.3333, 0.8333, 0.0649], ["C", 0.1667, 1.0, 0.0649], ["C", 0.3333, 0.3333, 0.0649], ["C", 0.5, 0.6667, 0.0649], ["C", 0.5, 0.1667, 0.0649], ["C", 0.6667, 0.5, 0.0649], ["C", 0.8333, 0.8333, 0.0649], ["C", 0.6667, 1.0, 0.0649], ["C", 0.8333, 0.3333, 0.0649], ["C", 0.0, 0.6667, 0.0649], ["C", 0.0, 0.1667, 0.0649], ["Si", 0.1667, 0.5, 0.1041], ["Si", 0.3333, 0.8333, 0.1041], ["Si", 0.1667, 1.0, 0.1041], ["Si", 0.3333, 0.3333, 0.1041], ["Si", 0.5, 0.6667, 0.1041], ["Si", 0.5, 0.1667, 0.1041], ["Si", 0.6667, 0.5, 0.1041], ["Si", 0.8333, 0.8333, 0.1041], ["Si", 0.6667, 1.0, 0.1041], ["Si", 0.8333, 0.3333, 0.1041], ["Si", 0.0, 0.6667, 0.1041], ["Si", 0.0, 0.1667, 0.1041], ["C", 0.1667, 0.6667, 0.1171], ["C", 0.3333, 0.0, 0.1171], ["C", 0.1667, 0.1667, 0.1171], ["C", 0.3333, 0.5, 0.1171], ["C", 0.5, 0.8333, 0.1171], ["C", 0.5, 0.3333, 0.1171], ["C", 0.6667, 0.6667, 0.1171], ["C", 0.8333, 0.0, 0.1171], ["C", 0.6667, 0.1667, 0.1171], ["C", 0.8333, 0.5, 0.1171], ["C", 0.0, 0.8333, 0.1171], ["C", 0.0, 0.3333, 0.1171], ["Si", 0.1667, 0.6667, 0.1561], ["Si", 0.3333, 0.0, 0.1561], ["Si", 0.1667, 0.1667, 0.1561], ["Si", 0.3333, 0.5, 0.1561], ["Si", 0.5, 0.8333, 0.1561], ["Si", 0.5, 0.3333, 0.1561], ["Si", 0.6667, 0.6667, 0.1561], ["Si", 0.8333, 0.0, 0.1561], ["Si", 0.6667, 0.1667, 0.1561], ["Si", 0.8333, 0.5, 0.1561], ["Si", 0.0, 0.8333, 0.1561], ["Si", 0.0, 0.3333, 0.1561], ["C", 1.0, 0.5, 0.169], ["C", 0.1667, 0.8333, 0.169], ["C", 0.0, 0.0, 0.169], ["C", 0.1667, 0.3333, 0.169], ["C", 0.3333, 0.6667, 0.169], ["C", 0.3333, 0.1667, 0.169], ["C", 0.5, 0.5, 0.169], ["C", 0.6667, 0.8333, 0.169], ["C", 0.5, 1.0, 0.169], ["C", 0.6667, 0.3333, 0.169], ["C", 0.8333, 0.6667, 0.169], ["C", 0.8333, 0.1667, 0.169], ["Si", 1.0, 0.5, 0.2082], ["Si", 0.1667, 0.8333, 0.2082], ["Si", 0.0, 0.0, 0.2082], ["Si", 0.1667, 0.3333, 0.2082], ["Si", 0.3333, 0.6667, 0.2082], ["Si", 0.3333, 0.1667, 0.2082], ["Si", 0.5, 0.5, 0.2082], ["Si", 0.6667, 0.8333, 0.2082], ["Si", 0.5, 1.0, 0.2082], ["Si", 0.6667, 0.3333, 0.2082], ["Si", 0.8333, 0.6667, 0.2082], ["Si", 0.8333, 0.1667, 0.2082], ["C", 0.1667, 0.6667, 0.2212], ["C", 0.3333, 0.0, 0.2212], ["C", 0.1667, 0.1667, 0.2212], ["C", 0.3333, 0.5, 0.2212], ["C", 0.5, 0.8333, 0.2212], ["C", 0.5, 0.3333, 0.2212], ["C", 0.6667, 0.6667, 0.2212], ["C", 0.8333, 0.0, 0.2212], ["C", 0.6667, 0.1667, 0.2212], ["C", 0.8333, 0.5, 0.2212], ["C", 0.0, 0.8333, 0.2212], ["C", 0.0, 0.3333, 0.2212], ["H", 0.1667, 0.6667, 0.2433], ["H", 0.3333, 0.0, 0.2433], ["H", 0.1667, 0.1667, 0.2433], ["H", 0.3333, 0.5, 0.2433], ["H", 0.5, 0.8333, 0.2433], ["H", 0.5, 0.3333, 0.2433], ["H", 0.6667, 0.6667, 0.2433], ["H", 0.8333, 0.0, 0.2433], ["H", 0.6667, 0.1667, 0.2433], ["H", 0.8333, 0.5, 0.2433], ["H", 0.0, 0.8333, 0.2433], ["H", 0.0, 0.3333, 0.2433], ["O", 0.0773, 0.7235, 0.7581], ["O", 0.1647, 0.8381, 0.965], ["Nb", 0.803, 0.1629, 0.9264], ["O", 0.5073, 0.9524, 0.9076], ["Hf", 0.1942, 0.0346, 0.6288], ["Hf", 0.7364, 0.455, 0.9319], ["O", 0.8326, 0.1772, 0.9655], ["Hf", 0.1499, 0.9939, 0.9326], ["O", 0.7246, 0.0223, 0.7758], ["O", 0.3233, 0.0476, 0.9015], ["O", 0.4579, 0.426, 0.8723], ["Nb", 0.1468, 0.4865, 0.6763], ["O", 0.3026, 0.71, 0.9163], ["O", 0.8374, 0.6866, 0.7121], ["O", 0.2344, 0.2091, 0.9152], ["O", 0.8338, 0.1663, 0.6], ["O", 0.9796, 0.0888, 0.8488], ["O", 0.9763, 0.2131, 0.9137], ["O", 1.0, 0.859, 0.6461], ["O", 0.6812, 0.3468, 0.6006], ["Nb", 0.3075, 0.8177, 0.6296], ["O", 0.4969, 0.4875, 0.967], ["O", 0.1907, 0.939, 0.8012], ["O", 0.3297, 0.5366, 0.6573], ["O", 0.2551, 0.1398, 0.8512], ["O", 0.1554, 0.3748, 0.7005], ["O", 0.3433, 0.6766, 0.6015], ["O", 0.2338, 0.6836, 0.8091], ["O", 0.7429, 0.815, 0.8728], ["Hf", 0.497, 0.8247, 0.9394], ["O", 0.6645, 0.8314, 0.6016], ["O", 0.7616, 0.1113, 0.8814], ["Hf", 0.0189, 0.2046, 0.6285], ["O", 0.9429, 0.9885, 0.8016], ["O", 0.8179, 0.6585, 0.9639], ["O", 0.9806, 0.4909, 0.6009], ["O", 0.3599, 0.8242, 0.7508], ["O", 0.0756, 0.5827, 0.7013], ["Nb", 0.8384, 0.8232, 0.629], ["O", 0.0056, 0.0041, 0.6013], ["O", 0.39, 0.8995, 0.8536], ["O", 0.1823, 0.8461, 0.6011], ["O", 0.3271, 0.9813, 0.6471], ["O", 0.5529, 0.6832, 0.9206], ["O", 0.3228, 0.1609, 0.9649], ["O", 0.5033, 0.9938, 0.5998], ["O", 0.1525, 0.8824, 0.7067], ["O", 0.8223, 0.5145, 0.6505], ["O", 0.5104, 0.9823, 0.9656], ["O", 0.657, 0.9151, 0.8292], ["Hf", 0.8799, 0.014, 0.8829], ["O", 0.7386, 0.2909, 0.9112], ["O", 0.2023, 0.3374, 0.9655], ["Nb", 0.7251, 0.7659, 0.699], ["O", 0.606, 0.7701, 0.7281], ["O", 0.4951, 0.5164, 0.6012], ["Nb", 0.3559, 0.3299, 0.9442], ["O", 0.8476, 0.9439, 0.6957], ["Nb", 0.0334, 0.7149, 0.719], ["Hf", 0.5452, 0.8432, 0.7618], ["O", 0.8513, 0.4855, 0.8638], ["Hf", 0.7799, 0.7892, 0.936], ["O", 0.651, 0.8082, 0.9675], ["Hf", 0.1328, 0.6619, 0.9411], ["Nb", 0.4361, 0.7763, 0.8234], ["O", 0.1574, 0.1723, 0.6479], ["Hf", 0.5657, 0.6398, 0.8814], ["O", 0.3236, 0.6784, 0.9664], ["O", 0.1805, 0.6767, 0.6503], ["Hf", 0.748, 0.2663, 0.862], ["O", 0.964, 0.9314, 0.9129], ["O", 0.6735, 0.7138, 0.6554], ["O", 0.0059, 0.5052, 0.9672], ["O", 0.4931, 0.8369, 0.644], ["O", 0.1485, 0.6793, 0.8723], ["O", 0.4525, 0.9255, 0.7975], ["O", 0.831, 0.6958, 0.6004], ["Nb", 0.9777, 0.6626, 0.8801], ["O", 0.7585, 0.6306, 0.9086], ["Nb", 0.8106, 0.0541, 0.8106], ["Nb", 0.3306, 0.8727, 0.8891], ["O", 0.706, 0.1973, 0.6462], ["Hf", 0.079, 0.9837, 0.8296], ["Nb", 0.3907, 0.2306, 0.8781], ["O", 0.4426, 0.6781, 0.8564], ["Nb", 0.8255, 0.3877, 0.6291], ["O", 0.1515, 0.3254, 0.5993], ["O", 0.9986, 0.3575, 0.6497], ["O", 0.6747, 0.3432, 0.9667], ["O", 0.0004, 0.8197, 0.8566], ["O", 0.5156, 0.3571, 0.921], ["O", 0.736, 0.9568, 0.9251], ["Hf", 0.6614, 0.0219, 0.6271], ["O", 0.8154, 0.2227, 0.8271], ["O", 0.9976, 0.9762, 0.9642], ["O", 0.9518, 0.5533, 0.9175], ["O", 0.4945, 0.7038, 0.7928], ["Hf", 0.477, 0.6388, 0.6298], ["O", 0.5454, 0.2211, 0.8629], ["Nb", 0.2421, 0.8166, 0.7826], ["O", 0.8364, 0.0035, 0.6403], ["O", 0.3228, 0.1593, 0.5995], ["O", 0.126, 0.8135, 0.9132]]}, "definitions": "The barrier for holes is the channel's valence edge less the insulator's, and that for electrons is the insulator's conduction edge less the channel's. By our own rule, the glass's valence edge passes over one filled level for every 20 anions, which in oxides usually puts it 0.2 to 0.7 eV under the highest, and with nitrogen can put it further. Its conduction edge passes over up to as many empty levels that are spread over fewer than ten atoms.", "run_times": ["r²SCAN and HSE06 on the channel's crystal (8 atoms): 8 s on 16 vCPUs (Intel Xeon).", "melt, quench and vibrations of the glass with PET-MAD, 6 runs (104 atoms): 812 to 905 s each on 4 vCPUs (Intel Xeon).", "r²SCAN relaxation of the glass in the DFT code, 6 runs (104 atoms): 256 to 833 s each on 16 vCPUs (AMD EPYC, Intel Xeon).", "levels of the glass in the DFT code, once with HSE06 and twice with dielectric-dependent PBE0, 6 runs (104 atoms): 394 to 778 s each on 16 vCPUs (AMD EPYC, Intel Xeon).", "melt and quench of the insulator on the channel with PET-MAD, 10 runs (271 atoms): 576 to 1,947 s each on 16 vCPUs (AMD EPYC, Intel Xeon).", "r²SCAN relaxation of the stack in the DFT code, 10 runs (367 atoms): 253 to 1,104 s each on 16 vCPUs (AMD EPYC, Intel Xeon)."]}